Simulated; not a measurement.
{"formula": "Mn2TiS6", "space_group": "P-3m1", "property": "surface energy and band edges", "of": {"face": "(0 0 0 1)", "terminations": ["S, with Ti at 1.42 Å beneath it as cut", "S, with Mn at 1.30 Å, S at 2.59 Å and S at 5.59 Å beneath it as cut"]}, "method": {"name": "r²SCAN+rVV10 on a slab, with HSE06 for the band edges that are marked so", "program": "dft", "known_error": "Magnets with a gap are untested, and on ten faces of other crystals ionisation energies were on average 0.8 eV too low in r²SCAN and 0.4 eV off in HSE06, and up to 1.7 and 1.1 too low."}, "notes": ["The slab was started in the crystal's magnetic order, and no other was tried at the face.", "Layers, chains or molecules can stay where they began, with forces under the limit, so the outer atoms' moves are unsure.", "The moments are sizes, for each element's outermost atoms, however deep those lie. Each is within a sphere whose radius is about 0.4 of its atom's shortest bond, so a change in that bond at the face changes the value by that alone.", "The cut breaks no bond between nearest neighbours.", "The slab's two sides differ, so its energy and stress are their means, and any pair of numbers is in the order of the terminations.", "The slab's atoms weren't shaken in DFT, so any distortion that orders the orbitals at the face may have been missed. In our tests with a U on six faces whose ions have a choice of orbitals, shaking lowered two surface energies, by 12 and 23%.", "The slab is bare and stoichiometric. A learned potential (PET-OMat) chose its cut, and r²SCAN+rVV10 relaxed it from the crystal's own positions, with its middle held. A reconstruction may have been missed.", "The remaining notes are on the crystal's structure and ground state.", "r²SCAN+rVV10 can choose the wrong magnetic order, or give one to a crystal that really has none."], "caution": "The crystal's structure or ground state is in some doubt; see the notes after the results.", "structure": {"cell": {"a": 3.378, "c": 16.935}, "sites": [["Mn", "2c", 0, 0, 0.3349], ["Ti", "1a", 0, 0, 0], ["S", "2d", "1/3", "2/3", 0.0838], ["S", "2d", "1/3", "2/3", 0.4115], ["S", "2d", "1/3", "2/3", 0.7418]], "relaxed_in": "r²SCAN+rVV10", "starting_structure": "a calculated one, made by putting other elements into a structure from the Materials Project or the Crystallography Open Database and relaxing it with the learned potential PET-OMat", "slab": {"atoms": 18, "thickness_A": 33.9, "surface_cell": {"a": 3.38, "b": 3.38, "gamma": 120.0}}}, "values": {"mean_surface_energy_J_per_m2": 0.18, "cleavage_energy_meV_per_A2": 22.6, "ionisation_energy_eV": [6.01, 5.95], "electron_affinity_eV": [5.86, 5.8], "ionisation_energy_hse06_eV": [6.04, 6.03], "electron_affinity_hse06_eV": [5.58, 5.57], "mean_tensile_surface_stress_averaged_over_directions_N_per_m": 0.1, "outer_atoms_move_out_from_slab_middle_A": [{"S": 0.0}, {"S": 0.01}], "moment_within_spheres_of_topmost_atoms_μB": [{"Mn": 3.03}, {"Mn": 3.03}], "their_moment_within_spheres_in_the_crystal_μB": [{"Mn": 3.02}, {"Mn": 3.02}]}, "ground_state": {"method": "r²SCAN+rVV10", "program": "dft", "energy_above_hull_meV_per_atom": 1, "magnetic_order": "ferromagnetic", "kind_of_order_is_decided_in_this_method": false}, "notes_on_the_results": {"notes": ["Another cut of this face gives 0.17 J/m².", "The remaining notes are on the crystal's structure and ground state.", "The crystal's relaxation moved far from the starting structure.", "The magnetic order is undecided, since the lowest states are too close to rank with confidence.", "Calculated moments can open a gap as narrow as this crystal's in one that is really a metal, as r²SCAN's do in TaSe₂, though a real gap may also be wider."]}, "run_times": {"this_property": ["The learned potential PET-OMat, first guess at the structure, which DFT may not use (9 atoms): 8 s on 4 vCPUs (AMD EPYC).", "The learned potential PET-OMat, screening and relaxations of candidate slabs (at most 96 atoms, 15 faces): 3.8 min on 16 vCPUs (AMD EPYC).", "r²SCAN+rVV10 single point, 3 runs (18 atoms, 81 k-points, spin-polarised, cell with vacuum): 12 to 14 s each on 16 vCPUs (AMD EPYC), summing to 39 s.", "r²SCAN+rVV10 single point, 2 runs (9 atoms, 25 k-points, spin-polarised, cell with vacuum): 8 to 10 s each on 4 vCPUs (AMD EPYC).", "r²SCAN+rVV10 single point, 3 runs (9 atoms, spin-polarised): from 6 s (162 k-points) to 23 s (81 k-points, cell with vacuum) on 4 vCPUs, summing to 39 s.", "r²SCAN+rVV10 relaxation in a fixed cell, 2 runs (9 atoms, 49 k-points, spin-polarised, cell with vacuum, 3 steps): 10 to 13 s each on 4 vCPUs.", "r²SCAN+rVV10 relaxation in a fixed cell, 2 runs (18 atoms, 49 k-points, spin-polarised, cell with vacuum, 2 steps): 11 to 12 s each on 16 vCPUs (AMD EPYC).", "r²SCAN+rVV10 single point with band energies, 2 runs (18 atoms, 81 k-points, bands at 19 k-points, spin-polarised, cell with vacuum): 14 to 20 s each on 16 vCPUs (AMD EPYC).", "r²SCAN+rVV10 single point with band energies, 2 runs (9 atoms, bands at 1 k-point, spin-polarised): 8 s (36 k-points) and 12 s (144 k-points) on 4 vCPUs (AMD EPYC).", "HSE06 single point with band energies, 2 runs (9 atoms, 36 k-points, bands at 4 k-points, spin-polarised): 18 to 19 s each on 16 vCPUs (AMD EPYC).", "PBEsol+U single point, 6 runs (9 atoms, 25 k-points, spin-polarised): 5 to 7 s each on 4 vCPUs (AMD EPYC), summing to 39 s.", "PBEsol+U search for the lowest filling of the orbitals (9 atoms, 25 k-points, spin-polarised, light settings): 38 s on 4 vCPUs (AMD EPYC).", "HSE06 single point with band energies (9 atoms, 36 k-points, bands at 3 k-points, spin-polarised): 17 s on 16 vCPUs (AMD EPYC).", "HSE06 single point, 2 runs (9 atoms, 25 k-points, spin-polarised, cell with vacuum): 22 to 25 s each on 16 vCPUs (AMD EPYC).", "Together these used 2.1 vCPU-hours.", "These runs were for 2 cuts of its faces together."]}}